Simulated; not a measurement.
{"formula": "Ta3Mn", "space_group": "P4/mmm", "property": "plasma frequency and Fermi velocity", "method": {"name": "r²SCAN", "program": "The DFT code and BoltzTraP2 26.3.1", "known_error": "In our tests on 28 metals, its plasma frequencies missed the measured ones by 13% in the median and were mostly too high, most of all in the magnets Fe and FeSn, at 1.7 and 2.6 times the measured."}, "notes": ["BoltzTraP2 interpolated the bands from 288 irreducible k-points. The sums over the Fermi surface are at 300 K, without spin–orbit coupling. The plasma frequency is Drude's, unscreened. All electrons are taken to have one mean free path λ, which isn't calculated. Correlations that make electrons heavier are left out."], "values": {"plasma_frequency_eV": 6.12, "rms_fermi_velocity_1e5_m_per_s": 6.15, "resistivity_times_mean_free_path_1e-16_ohm_m2": 8.41, "lowest_plasma_frequency_eV": 4.72, "highest_plasma_frequency_eV": 6.71, "resistivity_times_mean_free_path_along_best_axis_1e-16_ohm_m2": 7.14, "resistivity_times_mean_free_path_along_worst_axis_1e-16_ohm_m2": 13.1}, "structure": {"cell": {"a": 3.125, "c": 6.616}, "sites": [["Ta", "1a", 0, 0, 0], ["Ta", "2h", 0.5, 0.5, 0.273], ["Mn", "1b", 0, 0, 0.5]], "relaxed_in": "r²SCAN", "starting_structure": "a calculated one from the Alexandria database"}, "ground_state": {"method": "r²SCAN", "program": "dft", "energy_above_hull_meV_per_atom": 51, "magnetic_order": "none"}, "notes_on_the_results": {"notes": ["The plasma frequency is 6.71 eV in the ab plane and 4.72 along c, with a root mean square of 6.12. On their own k-mesh, these sums have 0.61 states per eV and atom at the Fermi level.", "The resistivity times λ is 7.14 × 10⁻¹⁶ Ω m² in the ab plane and 13.1 along c, with a harmonic mean of 8.41."]}, "run_times": {"this_property": ["r²SCAN single point with band energies, 3 runs (4 atoms, 648 k-points): from 10 s (bands at 126 k-points) to 11 s (bands at 320 k-points) on 4 vCPUs, summing to 32 s.", "BoltzTraP2, band interpolation and Boltzmann transport, 2 runs (4 atoms, 6 bands): 6 s (288 irreducible k-points) and 7 s (126 irreducible k-points) on 4 vCPUs (AMD EPYC).", "Together these used 3.0 vCPU-minutes."]}}